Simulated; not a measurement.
{"material": "amorphous SiO₂/largely crystalline HfO₂ with an oxide layer of 75% B and 25% P", "family": "dipole layers between amorphous silica and largely crystalline hafnia", "design": {"dopant": "P", "codopant": "B", "share": 75}, "added_cations_1e14_per_cm2": {"B": 5.44, "P": 1.81}, "method": "Learned potentials made this structure. NEP89 quenched the two films, and PET-MAD relaxed them, and then, with every mass set to 25 u, melted the middle of the stack at 5000 K, held it at 3200 K for 4.5 ps, cooled it to 1400 K in 9 ps and then to 100 K, and relaxed it. r²SCAN at 500 eV (PAW, Γ point, dipole correction) then relaxed it for up to 12 steps, towards 0.12 eV/Å. Atoms tagged 0 stayed where the potentials put them, and those tagged 2 moved as one body. The undoped stacks' and crystalline oxides' values were calculated beforehand in the DFT code, with the same PAW files. A threshold shift is the vacuum step of a blank, which is the same stack with a layer of HfO₂, less this stack's. In trials with P alone, no chain of bonds joined the silica to the hafnia in 3 of 16 cells. The shift of such a cell is that of two separate faces with the oxide between them, and not of a bonded gate stack.", "check_against_measurements": "This method missed its check: for six elements, differences between mean shifts were 0.32 V off, where 0.25 was allowed and predicting no change gives 0.44. That supports a large change's direction, and not its size. The other quantities are unchecked. No measured shift was compared for B. No measured shift was compared for P.", "limits": "There is no silicon channel, gate metal or fixed charge, and the layer was put at the interface by hand. The potentials have no explicit long-range electrostatics. PET-MAD's energies favour large dipoles more than r²SCAN's do, so it probably exaggerates differences between layers. The slab's free faces can set its gap. The melt's height is fixed by an assumed volume for each oxide, which the added thickness mostly repeats.", "note": "This is one small glass. Its step scatters from glass to glass by 0.6 to 1.2 V, depending on the layer, so only the mean of many is a prediction. A state's shares are as the DFT code divides it among the atoms, and another division would give other shares.", "zero_of_the_shifts": "The blank only adds HfO₂ to HfO₂, which should shift nothing, yet its vacuum step lies 0.26 ± 0.05 V from that of the stack with no layer, for an unknown cause. So the zero of these shifts is unsure by about that much, and those from the blank were mostly more negative than the measured ones.", "threshold_shift_of_all_cells_V": {"mean": -0.31, "standard_error": 0.099, "cells": 124, "mean_from_the_stack_with_no_layer": -0.061}, "r2SCAN": {"vacuum_step_hafnia_less_silica_eV": 0.601, "slab_gap_eV": 3.031, "highest_filled_state_shares": {"O": 0.93, "Si": 0.0, "Hf": 0.06, "P": 0.0, "B": 0.0}, "lowest_empty_state_shares": {"O": 0.68, "Si": 0.31, "Hf": 0.0, "P": 0.0, "B": 0.01}, "threshold_shift_V": -2.604, "largest_force_left_eV_per_angstrom": 0.119, "dopants": {"B": {"effective_coordination_number": 3.04, "oxygen_bond_angstrom": 1.385, "share_of_its_oxygens_on_Si": 0.59, "share_of_its_oxygens_on_Hf": 0.35}, "P": {"effective_coordination_number": 3.91, "oxygen_bond_angstrom": 1.539, "share_of_its_oxygens_on_Si": 0.25, "share_of_its_oxygens_on_Hf": 0.62}}, "Si_O_Si_bridges": 42, "oxygens_on_one_Si": 12, "O_O_bonds": 0}, "structure_from_the_learned_potentials": {"cell_angstrom": [10.5, 10.5, 30.0], "elements": "O O Si O Si Si Si O O O O Si O O O O O O O Si O Si O Si O Si Si O O Si O Si O O O O O Si O O Si O Si Si O O Si O O O O Si Si O O O Si O Si O O O O O O O O Si O Si Si O Hf O O Hf O Hf O O Hf O Hf O O O O O Hf Hf O O Hf O O O O Hf O O Hf O O O O O O O Hf Hf O O O O Hf O Hf O Hf Hf O O Hf Hf Hf O O Hf O O Hf O Hf O O O O Hf O Hf O O O O P O B O O B O O O P O O O O B O B O B O O B", "tags": "0111000110110110100101010110110110111100010001011111101100011000100111012211111112222121122112112121121111221221212222211222112122222111221121211111111111111111111111", "positions_angstrom": [[1.367, 3.552, 9.392], [2.811, 6.682, 12.679], [5.464, 4.494, 10.602], [4.183, 5.019, 13.889], [2.68, 0.043, 7.597], [1.785, 3.06, 7.896], [7.221, 2.867, 6.281], [5.559, 9.581, 14.209], [9.007, 8.9, 11.339], [1.906, 1.447, 7.829], [6.831, 10.292, 11.985], [4.095, 9.197, 14.816], [5.672, 4.278, 8.984], [2.634, 1.513, 11.465], [4.168, 7.81, 15.635], [3.459, 10.0, 8.943], [2.958, 3.012, 13.477], [0.466, 3.497, 6.971], [2.461, 7.602, 8.923], [2.609, 4.643, 13.46], [6.526, 1.433, 5.88], [7.076, 4.547, 15.822], [8.234, 2.994, 7.633], [7.905, 9.995, 10.827], [9.153, 5.465, 6.903], [4.231, 6.942, 11.897], [8.443, 2.24, 14.371], [6.089, 9.77, 7.114], [8.892, 0.753, 10.608], [6.151, 0.328, 13.384], [8.081, 5.749, 9.222], [0.107, 9.246, 11.263], [1.923, 4.556, 11.884], [5.876, 3.805, 6.494], [0.819, 8.193, 12.228], [9.986, 4.979, 10.915], [4.508, 5.785, 10.806], [0.852, 4.061, 10.84], [10.291, 7.312, 8.216], [7.688, 7.738, 7.691], [4.943, 3.433, 7.805], [8.833, 2.362, 12.797], [8.811, 6.591, 8.024], [9.366, 3.856, 6.751], [3.839, 0.305, 6.449], [3.963, 8.32, 11.074], [5.399, 0.698, 6.846], [4.695, 3.24, 11.308], [8.533, 3.15, 10.231], [5.396, 6.874, 13.031], [3.02, 9.099, 13.579], [1.943, 7.913, 13.353], [8.384, 4.746, 10.438], [5.242, 8.067, 8.904], [6.954, 4.807, 11.253], [1.365, 7.491, 14.766], [3.756, 8.474, 9.475], [8.5, 3.417, 5.361], [6.584, 8.789, 8.281], [4.901, 1.265, 12.95], [0.522, 6.311, 16.648], [1.533, 9.385, 7.301], [3.312, 3.668, 7.594], [7.314, 9.8, 9.33], [9.781, 1.831, 15.217], [0.505, 9.265, 9.693], [5.182, 1.82, 8.036], [9.177, 2.141, 11.28], [8.044, 3.718, 14.803], [3.832, 2.284, 12.33], [1.046, 8.33, 8.479], [0.653, 0.184, 11.851], [8.302, 9.676, 23.104], [4.804, 0.612, 24.631], [6.083, 3.272, 16.293], [1.269, 10.334, 18.888], [1.297, 9.499, 20.882], [4.629, 5.389, 19.123], [4.814, 6.178, 17.273], [3.079, 9.108, 19.025], [10.165, 3.093, 20.46], [10.049, 5.544, 22.823], [1.297, 4.425, 23.108], [3.052, 0.288, 22.82], [3.05, 5.536, 22.813], [6.506, 9.233, 18.899], [10.052, 0.294, 22.812], [7.251, 1.122, 14.309], [1.551, 4.882, 17.971], [6.551, 7.012, 24.205], [1.299, 0.61, 24.633], [4.806, 3.946, 20.878], [4.65, 10.419, 19.191], [1.297, 3.053, 24.582], [1.481, 5.128, 14.502], [4.896, 9.332, 20.984], [4.796, 3.054, 24.586], [8.464, 5.656, 18.968], [3.049, 3.01, 22.626], [0.877, 3.29, 16.662], [6.711, 2.867, 20.587], [8.298, 5.864, 24.639], [2.662, 0.724, 17.675], [1.344, 4.106, 21.065], [9.776, 7.17, 18.454], [3.588, 1.102, 20.276], [10.05, 8.267, 22.625], [6.55, 8.265, 22.622], [6.45, 7.912, 20.498], [10.051, 7.014, 24.21], [4.801, 5.863, 24.627], [6.534, 6.159, 19.266], [10.052, 3.018, 22.625], [8.282, 4.277, 20.761], [3.051, 7.009, 24.201], [3.051, 8.262, 22.617], [10.052, 1.761, 24.206], [6.552, 0.293, 22.814], [6.552, 1.759, 24.21], [2.888, 2.855, 20.478], [1.072, 1.782, 19.908], [8.302, 0.611, 24.632], [1.3, 9.676, 23.104], [3.051, 1.759, 24.21], [9.993, 8.193, 20.5], [6.233, 1.058, 20.078], [8.3, 8.306, 24.578], [2.78, 7.787, 20.504], [4.8, 8.304, 24.575], [8.303, 3.052, 24.58], [4.8, 4.421, 23.107], [6.552, 5.54, 22.816], [8.301, 4.428, 23.11], [9.802, 9.8, 19.192], [3.657, 10.445, 15.708], [4.612, 6.81, 20.608], [1.303, 8.304, 24.576], [4.802, 9.675, 23.104], [10.263, 4.45, 18.916], [7.991, 0.158, 19.317], [1.303, 5.863, 24.634], [1.607, 1.133, 15.575], [6.546, 3.014, 22.629], [6.281, 5.585, 14.847], [6.252, 2.373, 17.563], [5.152, 1.351, 17.637], [2.659, 0.6, 16.348], [8.122, 9.48, 21.021], [10.482, 1.051, 17.496], [3.927, 6.692, 16.423], [3.125, 3.786, 18.68], [0.953, 8.606, 17.561], [8.586, 1.804, 20.365], [0.423, 1.879, 16.325], [7.87, 5.161, 17.057], [0.379, 2.438, 11.331], [2.703, 6.217, 19.003], [7.61, 1.683, 17.692], [1.516, 6.27, 15.465], [6.138, 3.482, 18.693], [1.317, 1.313, 11.574], [2.73, 6.0, 16.278], [0.266, 7.477, 17.501], [0.999, 6.965, 20.712], [8.384, 6.986, 20.583], [5.287, 5.825, 13.954]]}, "structure_after_r2SCAN": {"cell_angstrom": [10.5, 10.5, 30.0], "elements": "O O Si O Si Si Si O O O O Si O O O O O O O Si O Si O Si O Si Si O O Si O Si O O O O O Si O O Si O Si Si O O Si O O O O Si Si O O O Si O Si O O O O O O O O Si O Si Si O Hf O O Hf O Hf O O Hf O Hf O O O O O Hf Hf O O Hf O O O O Hf O O Hf O O O O O O O Hf Hf O O O O Hf O Hf O Hf Hf O O Hf Hf Hf O O Hf O O Hf O Hf O O O O Hf O Hf O O O O P O B O O B O O O P O O O O B O B O B O O B", "tags": "0111000110110110100101010110110110111100010001011111101100011000100111012211111112222121122112112121121111221221212222211222112122222111221121211111111111111111111111", "positions_angstrom": [[1.367, 3.552, 9.392], [2.684, 6.663, 12.562], [5.425, 4.486, 10.604], [3.991, 5.019, 13.885], [2.68, 0.043, 7.597], [1.785, 3.06, 7.896], [7.221, 2.867, 6.281], [5.383, 9.495, 14.162], [8.961, 8.891, 11.305], [1.906, 1.447, 7.829], [6.733, 10.186, 11.96], [3.918, 9.09, 14.767], [5.672, 4.278, 8.984], [2.547, 1.521, 11.39], [3.946, 7.669, 15.516], [3.459, 10.0, 8.943], [2.903, 2.92, 13.467], [0.466, 3.497, 6.971], [2.461, 7.602, 8.923], [2.474, 4.525, 13.475], [6.526, 1.433, 5.88], [6.798, 4.401, 15.76], [8.234, 2.994, 7.633], [7.851, 9.975, 10.841], [9.153, 5.465, 6.903], [4.124, 6.916, 11.865], [8.267, 2.168, 14.277], [6.089, 9.77, 7.114], [8.82, 0.745, 10.614], [6.014, 0.22, 13.342], [8.081, 5.749, 9.222], [0.054, 9.24, 11.243], [1.908, 4.464, 11.857], [5.876, 3.805, 6.494], [0.72, 8.129, 12.138], [9.948, 4.95, 10.918], [4.464, 5.775, 10.763], [0.805, 4.023, 10.838], [10.291, 7.312, 8.216], [7.688, 7.738, 7.691], [4.943, 3.433, 7.805], [8.579, 2.425, 12.691], [8.811, 6.591, 8.024], [9.366, 3.856, 6.751], [3.839, 0.305, 6.449], [3.952, 8.323, 11.062], [5.399, 0.698, 6.846], [4.645, 3.227, 11.288], [8.506, 3.154, 10.14], [5.266, 6.828, 13.006], [2.852, 9.039, 13.519], [1.8, 7.836, 13.292], [8.35, 4.733, 10.435], [5.242, 8.067, 8.904], [6.922, 4.789, 11.242], [1.108, 7.394, 14.635], [3.756, 8.474, 9.475], [8.5, 3.417, 5.361], [6.584, 8.789, 8.281], [4.81, 1.182, 12.846], [0.129, 6.181, 16.456], [1.533, 9.385, 7.301], [3.312, 3.668, 7.594], [7.314, 9.8, 9.33], [9.672, 1.707, 14.93], [0.505, 9.265, 9.693], [5.182, 1.82, 8.036], [9.08, 2.153, 11.239], [7.856, 3.596, 14.814], [3.761, 2.244, 12.282], [1.046, 8.33, 8.479], [0.592, 0.169, 11.848], [7.738, 9.528, 22.936], [4.24, 0.463, 24.463], [5.74, 3.155, 16.113], [0.782, 10.185, 18.718], [0.754, 9.371, 20.701], [4.136, 5.234, 19.022], [4.459, 6.021, 17.177], [2.557, 8.936, 18.866], [9.634, 2.905, 20.31], [9.485, 5.395, 22.655], [0.734, 4.276, 22.94], [2.488, 0.14, 22.652], [2.486, 5.387, 22.645], [5.958, 9.082, 18.72], [9.488, 0.145, 22.644], [7.121, 1.013, 14.232], [1.038, 4.771, 17.906], [5.988, 6.863, 24.037], [0.736, 0.462, 24.465], [4.268, 3.777, 20.703], [4.108, 10.289, 18.993], [0.733, 2.904, 24.414], [1.26, 5.023, 14.386], [4.335, 9.178, 20.796], [4.233, 2.905, 24.418], [7.987, 5.503, 18.93], [2.486, 2.861, 22.458], [0.551, 3.192, 16.503], [6.183, 2.694, 20.437], [7.735, 5.715, 24.471], [2.321, 0.521, 17.579], [0.8, 3.944, 20.888], [9.351, 6.976, 18.301], [3.04, 0.939, 20.116], [9.486, 8.118, 22.458], [5.987, 8.116, 22.454], [5.915, 7.775, 20.345], [9.488, 6.865, 24.042], [4.237, 5.714, 24.46], [6.041, 5.986, 19.193], [9.488, 2.869, 22.457], [7.763, 4.115, 20.617], [2.488, 6.86, 24.033], [2.487, 8.113, 22.449], [9.488, 1.612, 24.038], [5.989, 0.144, 22.646], [5.988, 1.61, 24.042], [2.354, 2.696, 20.324], [0.542, 1.631, 19.712], [7.738, 0.462, 24.464], [0.737, 9.527, 22.936], [2.487, 1.61, 24.042], [9.495, 8.079, 20.329], [5.686, 0.912, 19.884], [7.736, 8.157, 24.41], [2.282, 7.649, 20.366], [4.236, 8.155, 24.407], [7.739, 2.904, 24.412], [4.236, 4.272, 22.939], [5.988, 5.391, 22.648], [7.737, 4.279, 22.942], [9.286, 9.688, 18.986], [3.453, 10.312, 15.664], [4.102, 6.65, 20.494], [0.739, 8.155, 24.408], [4.238, 9.526, 22.936], [9.75, 4.264, 18.769], [7.456, -0.01, 19.156], [0.739, 5.714, 24.466], [1.467, 1.091, 15.433], [5.982, 2.865, 22.461], [6.135, 5.494, 14.758], [5.83, 2.25, 17.398], [4.7, 1.271, 17.439], [2.427, 0.476, 16.255], [7.576, 9.34, 20.839], [10.19, 0.889, 17.221], [3.601, 6.573, 16.333], [2.611, 3.65, 18.535], [0.456, 8.48, 17.37], [8.034, 1.639, 20.208], [0.212, 1.768, 16.131], [7.499, 5.016, 17.022], [0.286, 2.42, 11.323], [2.23, 6.086, 18.873], [7.17, 1.526, 17.52], [1.206, 6.188, 15.378], [5.694, 3.346, 18.529], [1.24, 1.298, 11.555], [2.375, 5.963, 16.204], [-0.19, 7.329, 17.338], [0.483, 6.838, 20.558], [7.888, 6.877, 20.444], [5.125, 5.786, 13.928]]}, "run_times": ["melt and quench of 2 cells with the learned potential PET-MAD, 64 runs (166 atoms): 1,981 to 5,864 s each on 4 vCPUs (AMD EPYC, Intel Xeon).", "r²SCAN relaxation, 127 runs (166 atoms): 99 to 917 s each on 16 vCPUs (AMD EPYC, Intel Xeon).", "HSE06 single point, 4 runs (166 atoms): 399 to 1,049 s each on 16 vCPUs (AMD EPYC, Intel Xeon)."]}